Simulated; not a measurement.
{"material": "NbNi₃ on diamond(001)", "family": "contacts to diamond", "design": {"semiconductor": "diamond", "face": "(001)", "contact": "NbNi3", "termination": null}, "name": "NbNi₃ on diamond(001)", "semiconductor": "diamond", "semiconductor_face": "(001)", "contact": "NbNi3", "contact_structure": "relaxed from COD 1522733", "contact_space_group": "Pmmn", "spin": "none, so any magnetic order is left out", "terminating_element": null, "segregated_element": null, "method": "Periodic cells of alternating semiconductor and contact, each with two interfaces and its own orientation of the contact, which takes the strain. The learned potential PET-MAD chose each cell's endings and arrangement. Our DFT code then relaxed all but the semiconductor's middle in r²SCAN (PAW, 480 eV). A barrier joins r²SCAN's Fermi level to the bulk's HSE06 band edges through the electrostatic potential in that middle, with spin–orbit coupling in the valence edge. It and the interface energy are means of the cell's two interfaces. The interface energy is against the bulk semiconductor and the strained contact, whose strain energy is the learned potential's, at the chemical potentials given, which are in the middle of any range that is left free, and against the pure element for any added atoms. That with no reservoir has each cell at the potentials that favour it least, of those that the two crystals allow. A relaxation has settled once its forces are under 0.12 eV/Å and the next step promises under 0.03 eV, or once they are under 0.35 eV/Å and two steps have gained under 0.03 eV.", "check_against_measurements": {"summary": "This method failed its comparison with measurements on such contacts. Against published hole barriers of 38 contacts on bare or terminated diamond, it was 0.62 eV off (root mean square), and 0.31 eV too high on average. The difference between two contacts or terminations was 0.66 eV off, which ties with the 0.67 eV of predicting none. Compounds and interface energies are unchecked. That comparison came before terminated faces were made to keep their order, and a rerun of most of those cases was no better. The calculated gap is 5.30 eV, against a measured 5.47 (as quoted by Baumann and Nemanich, Journal of Applied Physics 83, 2072, 1998). So these values are this method's, and aren't known to be a real contact's.", "properties": {}}, "notes": ["with one cell, the barrier is that of the arrangement found, and another search could give a different one", "every interface is clean and at 0 K; the search lets the outer 3 to 4 Å of each crystal mix, which for a reactive metal can take up most or all of the contact, as that may be only 11 Å thick", "the search is short and can miss the lowest arrangement, and the barriers have no image lowering or band bending", "the k-mesh is shifted to leave out the zone's centre, so states at a band's very edge aren't sampled; a negative barrier means that the Fermi level lies in the band, and its size is rough", "VASP supplied the band edges' small steps from the k-mesh to the true extrema, and the spin–orbit shift"], "electron_barrier_eV": 4.17, "hole_barrier_eV": 1.12, "hse06_band_gap_eV": 5.3, "interface_energy_J_per_m2": 4.25, "interface_energy_with_no_reservoir_J_per_m2": 4.38, "values_are": "means over the cells", "cells_without_a_result": 0, "barrier_standard_error_eV": 0.14, "barrier_standard_error_is": "from the 0.14 eV by which such a contact's cells usually scatter", "chemical_potentials_against_the_elements_eV": {"C": 0.0, "Nb": -0.56, "Ni": -0.19}, "cells": [{"contact_face": "(110)", "contact_strains_percent": [1.8, -5.7], "area_angstrom2": 57.1, "formula": "C189Nb16Ni43", "electron_barrier_eV": 4.17, "hole_barrier_eV": 1.12, "interface_energy_J_per_m2": 4.25, "k_mesh": [4, 4, 1], "largest_force_eV_per_angstrom": 0.34, "relaxation_settled": true, "thickest_mixed_layer_angstrom": 0.0, "contact_atoms": 59, "contact_atoms_over_3.6_angstrom_from_the_semiconductors": 36, "structure_from_the_learned_potential": {"lattice_angstrom": [[-7.553, 0.0, 0.0], [-2.518, -7.553, 0.0], [1.421, 3.39, 31.872]], "species": ["Ni", "Ni", "Ni", "Ni", "Ni", "Ni", "Ni", "Ni", "Nb", "Nb", "Nb", "Nb", "Ni", "Ni", "Ni", "Ni", "C", "C", "C", "C", "C", "C", "C", "C", "C", "C", "C", "C", "C", "C", "C", "C", "C", "C", "C", "C", "C", "C", "C", "C", "C", "C", "C", "C", "C", "C", "C", "C", "C", "C", "C", "C", "C", "C", "C", "C", "C", "C", "C", "C", "C", "C", "C", "C", "C", "C", "C", "C", "C", "C", "C", "C", "C", "C", "C", "C", "C", "C", "C", "C", "C", "C", "C", "C", "C", "C", "C", "C", "C", "C", "C", "C", "C", "C", "C", "C", "C", "C", "C", "C", "C", "C", "C", "C", "C", "C", "C", "C", "C", "C", "C", "C", "C", "C", "C", "C", "C", "C", "C", "C", "C", "C", "C", "C", "C", "C", "C", "C", "C", "C", "C", "C", "C", "C", "C", "C", "C", "C", "C", "C", "C", "C", "C", "C", "C", "C", "C", "C", "C", "C", "C", "C", "C", "C", "C", "C", "C", "C", "C", "C", "C", "C", "C", "C", "C", "C", "C", "C", "C", "C", "C", "C", "C", "C", "C", "C", "C", "C", "C", "C", "C", "C", "C", "C", "C", "C", "C", "C", "C", "C", "C", "C", "C", "C", "C", "C", "C", "C", "C", "C", "C", "C", "C", "C", "C", "Nb", "Ni", "Ni", "Ni", "Nb", "Nb", "Nb", "Ni", "Ni", "Ni", "Ni", "Ni", "Ni", "Ni", "Ni", "Ni", "Ni", "Ni", "Ni", "Nb", "Nb", "Nb", "Nb", "Ni", "Ni", "Ni", "Ni", "Ni", "Ni", "Ni", "Ni", "Ni", "Ni", "Ni", "Ni", "Nb", "Nb", "Nb", "Nb", "Ni", "Ni", "Ni", "Ni"], "cartesian_positions_angstrom": [[-5.663, -7.063, -12.682], [-8.221, -3.197, -12.618], [-3.979, -3.794, -12.593], [-6.548, -0.06, -12.555], [-6.272, -4.638, -12.056], [-1.883, -5.159, -11.871], [-1.217, -0.709, -11.836], [-4.548, -1.448, -11.8], [-4.299, -5.824, -10.966], [-7.405, -6.604, -10.907], [-6.912, -1.747, -10.645], [-2.453, -2.997, -10.621], [-5.024, -3.577, -10.334], [-7.652, -3.989, -10.299], [-9.774, -6.859, -10.207], [-2.944, -0.748, -10.151], [-1.252, -1.276, -9.024], [-3.761, -6.293, -8.959], [-6.294, -3.779, -8.899], [-3.728, -3.749, -8.896], [-1.327, -3.787, -8.861], [-6.712, -6.308, -8.835], [-5.835, -1.244, -8.798], [-8.442, -6.309, -8.804], [-4.198, -1.246, -8.768], [-1.258, -0.009, -8.13], [-3.748, -5.04, -8.079], [-1.273, -2.498, -8.069], [-6.337, -5.04, -8.043], [-8.78, -5.032, -8.017], [-6.254, -2.524, -8.018], [-3.824, -2.524, -8.001], [-6.192, -0.004, -7.964], [-6.395, -7.546, -7.96], [-7.534, 0.0, -7.173], [-5.037, -5.058, -7.166], [-7.548, -2.492, -7.146], [-2.539, 0.0, -7.162], [-2.501, -5.054, -7.145], [-2.535, -2.487, -7.137], [-7.551, -4.993, -7.078], [-5.04, -2.572, -7.063], [-5.043, 0.001, -6.988], [-5.036, -6.297, -6.264], [-2.525, -6.3, -6.253], [-7.554, -1.243, -6.258], [-2.532, -1.251, -6.24], [-2.516, -3.774, -6.259], [-7.547, -3.753, -6.222], [-5.035, -3.813, -6.219], [-7.556, -6.278, -6.182], [-5.048, -1.278, -6.174], [-3.784, -6.3, -5.361], [-1.262, -1.247, -5.359], [-3.766, -3.787, -5.339], [-8.827, -6.278, -5.332], [-6.288, -3.78, -5.328], [-8.818, -3.766, -5.344], [-6.288, -6.29, -5.329], [-6.307, -1.262, -5.326], [-3.784, -1.271, -5.323], [-3.775, -7.549, -4.463], [-3.772, -5.044, -4.456], [-1.271, -2.508, -4.461], [-6.293, -7.56, -4.444], [-6.297, -2.519, -4.444], [-8.816, -5.029, -4.445], [-6.298, 0.006, -4.448], [-3.769, -2.521, -4.44], [-6.287, -5.034, -4.444], [-2.518, -5.036, -3.561], [-2.518, -2.518, -3.561], [-7.553, -5.036, -3.561], [-7.553, -2.518, -3.561], [-7.553, 0.0, -3.561], [-5.036, -5.036, -3.561], [-5.036, -2.518, -3.561], [-5.036, 0.0, -3.561], [-2.518, 0.0, -3.561], [-2.518, -3.777, -2.67], [-2.518, -1.259, -2.67], [-7.553, -3.777, -2.67], [-7.553, -1.259, -2.67], [-2.518, -6.294, -2.67], [-5.036, -3.777, -2.67], [-5.036, -1.259, -2.67], [-7.553, -6.294, -2.67], [-5.036, -6.294, -2.67], [-8.812, -6.294, -1.78], [-1.259, -3.777, -1.78], [-6.294, -6.294, -1.78], [-6.294, -3.777, -1.78], [-6.294, -1.259, -1.78], [-3.777, -6.294, -1.78], [-3.777, -3.777, -1.78], [-3.777, -1.259, -1.78], [-1.259, -1.259, -1.78], [-8.812, -5.036, -0.89], [-1.259, -2.518, -0.89], [-6.294, -5.036, -0.89], [-6.294, -2.518, -0.89], [-6.294, 0.0, -0.89], [-3.777, -5.036, -0.89], [-3.777, -2.518, -0.89], [-3.777, 0.0, -0.89], [-1.259, 0.0, -0.89], [-7.553, -7.553, 0.0], [-7.553, -5.036, 0.0], [-5.036, -7.553, 0.0], [-5.036, -5.036, 0.0], [-5.036, -2.518, 0.0], [-2.518, -7.553, 0.0], [-2.518, -5.036, 0.0], [-2.518, -2.518, 0.0], [-7.553, -2.518, 0.0], [-7.553, -6.294, 0.89], [-7.553, -3.777, 0.89], [-5.036, -6.294, 0.89], [-5.036, -3.777, 0.89], [-5.036, -1.259, 0.89], [-2.518, -6.294, 0.89], [-2.518, -3.777, 0.89], [-2.518, -1.259, 0.89], [-7.553, -1.259, 0.89], [-3.777, -1.259, 1.78], [-6.294, -6.294, 1.78], [-1.259, -1.259, 1.78], [-3.777, -6.294, 1.78], [-3.777, -3.777, 1.78], [-6.294, -1.259, 1.78], [-8.812, -6.294, 1.78], [-8.812, -3.777, 1.78], [-6.294, -3.777, 1.78], [-6.294, -7.553, 2.67], [-6.294, -5.036, 2.67], [-3.777, -7.553, 2.67], [-3.777, -5.036, 2.67], [-3.777, -2.518, 2.67], [-8.812, -7.553, 2.67], [-8.812, -5.036, 2.67], [-1.259, -2.518, 2.67], [-6.294, -2.518, 2.67], [-2.518, -2.518, 3.561], [-2.518, 0.0, 3.561], [-7.553, -2.518, 3.561], [-2.518, -7.553, 3.561], [-2.518, -5.036, 3.561], [-5.036, -2.518, 3.561], [-7.553, -7.553, 3.561], [-7.553, -5.036, 3.561], [-5.036, -5.036, 3.561], [-5.029, -3.788, 4.434], [-7.564, -1.248, 4.437], [-2.52, -3.788, 4.44], [-7.554, -3.791, 4.435], [-2.512, -1.248, 4.435], [-5.039, -1.248, 4.442], [-5.029, -6.294, 4.471], [-2.516, -6.289, 4.466], [-7.547, -6.296, 4.472], [-6.305, -1.25, 5.318], [-6.292, -3.786, 5.312], [-3.78, -3.779, 5.323], [-1.263, -1.246, 5.335], [-3.771, -1.247, 5.316], [-8.808, -3.774, 5.321], [-6.289, -6.291, 5.374], [-8.81, -6.292, 5.373], [-3.769, -6.292, 5.378], [-6.29, -2.52, 6.157], [-3.785, -2.51, 6.16], [-1.259, -2.516, 6.179], [-6.292, -5.023, 6.265], [-1.259, -0.008, 6.274], [-3.783, -0.012, 6.263], [-6.299, -0.01, 6.26], [-3.787, -5.018, 6.261], [-8.808, -5.014, 6.26], [-5.038, -2.516, 7.002], [-7.542, -2.524, 7.017], [-2.53, -2.511, 7.016], [0.002, -0.006, 7.162], [-2.522, -4.98, 7.154], [-5.044, -0.02, 7.173], [-5.043, -5.01, 7.171], [-2.52, -0.021, 7.18], [-7.547, -5.009, 7.172], [-5.048, -3.683, 7.971], [-5.035, -1.352, 7.977], [-2.523, -3.668, 8.002], [-7.557, -1.351, 8.002], [-2.517, -1.354, 8.002], [-7.548, -3.681, 8.018], [-2.518, -6.253, 8.069], [-7.548, -6.294, 8.096], [-5.031, -6.308, 8.108], [-6.275, -1.691, 8.809], [-3.812, -3.413, 8.818], [-1.258, -1.686, 8.828], [-3.793, -1.654, 8.83], [-6.28, -3.352, 8.828], [-1.266, -3.363, 8.834], [-8.801, -6.207, 8.941], [-3.774, -6.245, 8.949], [-6.288, -6.329, 8.94], [-7.47, -0.007, 10.076], [-3.932, -4.853, 10.274], [-8.942, -4.716, 10.28], [-3.807, -0.287, 10.282], [-6.613, -5.215, 10.691], [-5.187, -2.44, 10.694], [-1.918, -1.84, 10.948], [-4.648, -6.786, 11.681], [-7.406, -2.966, 11.766], [-8.108, -7.271, 11.794], [-3.012, -3.625, 11.99], [-5.223, -4.34, 12.506], [-0.206, -0.629, 12.514], [-3.682, -1.077, 12.584], [-8.627, -4.964, 12.647], [-5.814, -1.868, 13.292], [-3.272, -5.636, 13.37], [-6.482, -6.269, 13.348], [-1.497, -2.511, 13.503], [-8.812, -6.926, 14.207], [-3.815, -3.13, 14.285], [-7.059, -3.903, 14.246], [-2.007, -0.095, 14.208], [-4.308, -0.719, 15.021], [-1.808, -4.514, 15.055], [-7.537, -1.394, 15.074], [-5.033, -5.193, 15.07], [-2.189, -2.133, 15.877], [-7.248, -5.916, 15.867], [-5.639, -2.654, 15.932], [-3.098, -6.436, 15.927], [-7.836, -3.406, 16.712], [-5.309, -7.152, 16.741], [-6.016, -0.281, 16.777], [-3.526, -4.073, 16.771], [-0.757, -0.885, 17.541], [-5.84, -4.714, 17.556], [-9.084, -5.431, 17.604], [-4.011, -1.657, 17.539], [-6.356, -2.315, 18.315], [-3.819, -6.032, 18.419], [-2.014, -2.936, 18.434], [-7.089, -6.727, 18.474]]}, "structure_relaxed_in_r2scan": {"lattice_angstrom": [[-7.553, 0.0, 0.0], [-2.518, -7.553, 0.0], [1.484, 3.579, 31.826]], "species": ["Ni", "Ni", "Ni", "Ni", "Ni", "Ni", "Ni", "Ni", "Nb", "Nb", "Nb", "Nb", "Ni", "Ni", "Ni", "Ni", "C", "C", "C", "C", "C", "C", "C", "C", "C", "C", "C", "C", "C", "C", "C", "C", "C", "C", "C", "C", "C", "C", "C", "C", "C", "C", "C", "C", "C", "C", "C", "C", "C", "C", "C", "C", "C", "C", "C", "C", "C", "C", "C", "C", "C", "C", "C", "C", "C", "C", "C", "C", "C", "C", "C", "C", "C", "C", "C", "C", "C", "C", "C", "C", "C", "C", "C", "C", "C", "C", "C", "C", "C", "C", "C", "C", "C", "C", "C", "C", "C", "C", "C", "C", "C", "C", "C", "C", "C", "C", "C", "C", "C", "C", "C", "C", "C", "C", "C", "C", "C", "C", "C", "C", "C", "C", "C", "C", "C", "C", "C", "C", "C", "C", "C", "C", "C", "C", "C", "C", "C", "C", "C", "C", "C", "C", "C", "C", "C", "C", "C", "C", "C", "C", "C", "C", "C", "C", "C", "C", "C", "C", "C", "C", "C", "C", "C", "C", "C", "C", "C", "C", "C", "C", "C", "C", "C", "C", "C", "C", "C", "C", "C", "C", "C", "C", "C", "C", "C", "C", "C", "C", "C", "C", "C", "C", "C", "C", "C", "C", "C", "C", "C", "C", "C", "C", "C", "C", "C", "Nb", "Ni", "Ni", "Ni", "Nb", "Nb", "Nb", "Ni", "Ni", "Ni", "Ni", "Ni", "Ni", "Ni", "Ni", "Ni", "Ni", "Ni", "Ni", "Nb", "Nb", "Nb", "Nb", "Ni", "Ni", "Ni", "Ni", "Ni", "Ni", "Ni", "Ni", "Ni", "Ni", "Ni", "Ni", "Nb", "Nb", "Nb", "Nb", "Ni", "Ni", "Ni", "Ni"], "cartesian_positions_angstrom": [[-5.729, -7.248, -12.648], [-8.261, -3.379, -12.611], [-4.098, -3.952, -12.574], [-6.593, -0.197, -12.526], [-6.372, -4.762, -12.007], [-1.968, -5.318, -11.804], [-1.246, -0.886, -11.836], [-4.592, -1.591, -11.765], [-4.543, -5.957, -10.893], [-7.466, -6.794, -10.704], [-6.94, -1.858, -10.624], [-2.509, -3.123, -10.776], [-5.02, -3.659, -10.306], [-7.708, -4.081, -10.238], [-9.984, -6.944, -10.19], [-2.905, -0.896, -10.181], [-1.26, -1.27, -9.001], [-3.829, -6.304, -8.895], [-6.296, -3.775, -8.899], [-3.712, -3.758, -8.876], [-1.394, -3.775, -8.862], [-6.362, -6.322, -8.879], [-5.83, -1.235, -8.825], [-8.718, -6.324, -8.874], [-4.18, -1.257, -8.78], [-1.268, -0.021, -8.083], [-3.757, -5.045, -8.059], [-1.282, -2.502, -8.063], [-6.293, -5.049, -8.059], [-8.831, -5.048, -8.052], [-6.251, -2.531, -8.022], [-3.818, -2.533, -7.993], [-6.221, 0.005, -7.993], [-6.338, -7.55, -7.977], [-7.542, -0.019, -7.16], [-5.027, -5.04, -7.135], [-7.55, -2.5, -7.156], [-2.523, -0.024, -7.139], [-2.52, -5.052, -7.129], [-2.531, -2.491, -7.131], [-7.557, -5.028, -7.129], [-5.036, -2.565, -7.072], [-5.036, 0.036, -7.04], [-5.029, -6.304, -6.254], [-2.506, -6.305, -6.255], [-7.553, -1.253, -6.255], [-2.524, -1.259, -6.234], [-2.524, -3.78, -6.25], [-7.558, -3.769, -6.253], [-5.04, -3.799, -6.212], [-7.55, -6.275, -6.206], [-5.035, -1.267, -6.204], [-3.766, -6.304, -5.361], [-1.258, -1.256, -5.354], [-3.772, -3.783, -5.336], [-8.814, -6.292, -5.337], [-6.303, -3.784, -5.338], [-8.821, -3.771, -5.352], [-6.285, -6.287, -5.34], [-6.299, -1.262, -5.337], [-3.777, -1.264, -5.33], [-3.777, -7.554, -4.459], [-3.771, -5.044, -4.457], [-1.259, -2.513, -4.46], [-6.292, -7.552, -4.45], [-6.297, -2.52, -4.45], [-8.814, -5.037, -4.455], [-6.297, -0.0, -4.448], [-3.776, -2.522, -4.445], [-6.293, -5.038, -4.448], [-2.518, -5.036, -3.561], [-2.518, -2.518, -3.561], [-7.553, -5.036, -3.561], [-7.553, -2.518, -3.561], [-7.553, 0.0, -3.561], [-5.036, -5.036, -3.561], [-5.036, -2.518, -3.561], [-5.036, 0.0, -3.561], [-2.518, 0.0, -3.561], [-2.518, -3.777, -2.67], [-2.518, -1.259, -2.67], [-7.553, -3.777, -2.67], [-7.553, -1.259, -2.67], [-2.518, -6.294, -2.67], [-5.036, -3.777, -2.67], [-5.036, -1.259, -2.67], [-7.553, -6.294, -2.67], [-5.036, -6.294, -2.67], [-8.812, -6.294, -1.78], [-1.259, -3.777, -1.78], [-6.294, -6.294, -1.78], [-6.294, -3.777, -1.78], [-6.294, -1.259, -1.78], [-3.777, -6.294, -1.78], [-3.777, -3.777, -1.78], [-3.777, -1.259, -1.78], [-1.259, -1.259, -1.78], [-8.812, -5.036, -0.89], [-1.259, -2.518, -0.89], [-6.294, -5.036, -0.89], [-6.294, -2.518, -0.89], [-6.294, 0.0, -0.89], [-3.777, -5.036, -0.89], [-3.777, -2.518, -0.89], [-3.777, 0.0, -0.89], [-1.259, 0.0, -0.89], [-7.553, -7.553, 0.0], [-7.553, -5.036, 0.0], [-5.036, -7.553, 0.0], [-5.036, -5.036, 0.0], [-5.036, -2.518, 0.0], [-2.518, -7.553, 0.0], [-2.518, -5.036, 0.0], [-2.518, -2.518, 0.0], [-7.553, -2.518, 0.0], [-7.553, -6.294, 0.89], [-7.553, -3.777, 0.89], [-5.036, -6.294, 0.89], [-5.036, -3.777, 0.89], [-5.036, -1.259, 0.89], [-2.518, -6.294, 0.89], [-2.518, -3.777, 0.89], [-2.518, -1.259, 0.89], [-7.553, -1.259, 0.89], [-3.777, -1.259, 1.78], [-6.294, -6.294, 1.78], [-1.259, -1.259, 1.78], [-3.777, -6.294, 1.78], [-3.777, -3.777, 1.78], [-6.294, -1.259, 1.78], [-8.812, -6.294, 1.78], [-8.812, -3.777, 1.78], [-6.294, -3.777, 1.78], [-6.294, -7.553, 2.67], [-6.294, -5.036, 2.67], [-3.777, -7.553, 2.67], [-3.777, -5.036, 2.67], [-3.777, -2.518, 2.67], [-8.812, -7.553, 2.67], [-8.812, -5.036, 2.67], [-1.259, -2.518, 2.67], [-6.294, -2.518, 2.67], [-2.518, -2.518, 3.561], [-2.518, 0.0, 3.561], [-7.553, -2.518, 3.561], [-2.518, -7.553, 3.561], [-2.518, -5.036, 3.561], [-5.036, -2.518, 3.561], [-7.553, -7.553, 3.561], [-7.553, -5.036, 3.561], [-5.036, -5.036, 3.561], [-5.04, -3.787, 4.442], [-7.554, -1.25, 4.443], [-2.518, -3.79, 4.442], [-7.555, -3.788, 4.445], [-2.516, -1.246, 4.448], [-5.037, -1.249, 4.441], [-5.039, -6.296, 4.473], [-2.514, -6.292, 4.47], [-7.556, -6.294, 4.468], [-6.294, -1.251, 5.323], [-6.295, -3.79, 5.325], [-3.779, -3.783, 5.322], [-1.256, -1.252, 5.332], [-3.778, -1.245, 5.326], [-8.814, -3.786, 5.328], [-6.301, -6.298, 5.374], [-8.808, -6.291, 5.376], [-3.775, -6.297, 5.37], [-6.296, -2.521, 6.167], [-3.778, -2.514, 6.171], [-1.26, -2.523, 6.177], [-6.29, -5.03, 6.265], [-1.258, -0.012, 6.267], [-3.776, -0.01, 6.274], [-6.294, -0.011, 6.26], [-3.785, -5.026, 6.261], [-8.809, -5.021, 6.274], [-5.03, -2.516, 7.019], [-7.552, -2.526, 7.019], [-2.527, -2.517, 7.035], [0.005, -0.014, 7.16], [-2.525, -4.99, 7.162], [-5.044, -0.02, 7.171], [-5.04, -5.017, 7.173], [-2.51, -0.028, 7.178], [-7.542, -5.006, 7.179], [-5.046, -3.696, 7.986], [-5.032, -1.341, 7.991], [-2.532, -3.689, 8.012], [-7.549, -1.36, 7.996], [-2.514, -1.346, 8.013], [-7.553, -3.679, 8.024], [-2.518, -6.266, 8.068], [-7.545, -6.297, 8.094], [-5.037, -6.315, 8.105], [-6.278, -1.668, 8.826], [-3.81, -3.517, 8.844], [-1.248, -1.661, 8.837], [-3.784, -1.543, 8.852], [-6.278, -3.381, 8.843], [-1.272, -3.4, 8.84], [-8.792, -6.223, 8.942], [-3.775, -6.246, 8.942], [-6.29, -6.306, 8.941], [-7.449, -0.002, 10.082], [-3.976, -4.876, 10.27], [-8.929, -4.73, 10.262], [-3.819, -0.248, 10.291], [-6.633, -5.182, 10.691], [-5.194, -2.417, 10.688], [-1.943, -1.852, 10.932], [-4.687, -6.801, 11.722], [-7.387, -2.916, 11.789], [-8.132, -7.266, 11.799], [-3.002, -3.667, 11.953], [-5.221, -4.334, 12.509], [-0.224, -0.61, 12.524], [-3.7, -1.046, 12.595], [-8.606, -4.924, 12.619], [-5.828, -1.833, 13.318], [-3.264, -5.637, 13.351], [-6.491, -6.237, 13.353], [-1.507, -2.478, 13.484], [-8.819, -6.902, 14.208], [-3.819, -3.087, 14.254], [-7.052, -3.89, 14.256], [-2.014, -0.072, 14.229], [-4.308, -0.693, 15.035], [-1.802, -4.483, 15.044], [-7.558, -1.369, 15.086], [-5.018, -5.148, 15.063], [-2.201, -2.109, 15.882], [-7.23, -5.9, 15.855], [-5.652, -2.596, 15.917], [-3.1, -6.403, 15.921], [-7.848, -3.359, 16.698], [-5.318, -7.131, 16.732], [-6.036, -0.24, 16.757], [-3.526, -4.036, 16.754], [-0.768, -0.848, 17.556], [-5.843, -4.654, 17.536], [-9.072, -5.385, 17.583], [-4.028, -1.638, 17.54], [-6.364, -2.286, 18.344], [-3.824, -6.011, 18.399], [-2.028, -2.894, 18.456], [-7.086, -6.663, 18.466]]}}], "notes_on_the_results": {"notes": ["the search could add or remove atoms at the chemical potentials given, as if from a reservoir, and the interface energy includes what that gained; had the two crystals been their only source, with pure elements left over, the same cells would give 4.38 J/m², or less if those elements reacted in turn"]}, "run_times": ["structure search with the learned potential PET-MAD (248 atoms): 2,272 s on 16 vCPUs (AMD EPYC).", "r²SCAN relaxation in our DFT code (248 atoms): 457 s on 16 vCPUs (AMD EPYC).", "r²SCAN single point in our DFT code (248 atoms): 1,318 s on 16 vCPUs (AMD EPYC)."]}